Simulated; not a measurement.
{"formula": "Pb2O(CO3)", "space_group": "P2_12_12_1", "property": "Seebeck coefficient against doping and temperature", "of": {"carriers": "electrons"}, "method": {"name": "Boltzmann equation at a constant relaxation time, on r²SCAN's bands with spin–orbit coupling", "program": "The DFT code and BoltzTraP2 26.3.1", "known_error": "In our only tests with gaps over 1 eV in r²SCAN, on three oxides and TiCoSb, whose gaps reach 2.2 eV, it fell short of all 14 measured coefficients, typically by a third. Our checks add no k-points between the lines that a note describes, so a value can occasionally be off by several times what they show, above all where many bands cross near an edge, as in a supercell."}, "notes": ["Each mass is that of one parabolic band with as many electrons and the same conductivity or Seebeck coefficient.", "The values without an axis are for grains of all orientations side by side.", "While one sign of carrier conducts, the coefficient depends on how the relaxation time changes with energy, and not on its length. The second set of values has scattering in proportion to the density of states, which in doped crystals missed measurements by more, nearly always falling short, and sometimes had the wrong sign.", "The highest power factor is sought among the dopings of 10¹⁷ to 10²¹ per cm³ that give the coefficient the carriers' own sign, and leave the Fermi level within 0.5 eV of the gap.", "Doping only moves the Fermi level in the static crystal's bands, which is crude at 10²¹ per cm³. Phonon drag and polarons are left out, and whether the crystal can be so doped or so heated isn't calculated.", "The remaining notes are on the crystal's structure and ground state.", "The gap in r²SCAN is typically 20 to 30% too narrow, by our tests.", "With spin–orbit coupling a gap in r²SCAN is usually too narrow, so it needn't be nearer the real one than the gap without."], "structure": {"cell": {"a": 5.154, "b": 9.412, "c": 9.29}, "sites": [["Pb", "4a", 0.0116, 0.0479, 0.0745], ["Pb", "4a", 0.0454, 0.2393, 0.6536], ["C", "4a", 0.0093, 0.5037, 0.1069], ["O", "4a", 0.0159, 0.4933, 0.9676], ["O", "4a", 0.0429, 0.8172, 0.0683], ["O", "4a", 0.2072, 0.9997, 0.3264], ["O", "4a", 0.2237, 0.517, 0.1768]], "relaxed_in": "r²SCAN", "starting_structure": "a measured one from the Crystallography Open Database"}, "values": {"net_doping_per_cm3": [1e+18, 1e+19, 1e+20, 1e+21], "seebeck_coefficient_microvolt_per_K": {"300 K": [-594, -397, -214, -79], "600 K": [-698, -500, -305, -124], "900 K": [-740, -542, -344, -152]}, "seebeck_coefficient_with_scattering_by_density_of_states_microvolt_per_K": {"300 K": [-524, -326, -136, -46], "600 K": [-627, -429, -237, -89], "900 K": [-689, -491, -295, -121]}, "seebeck_coefficient_by_axis_microvolt_per_K": {"a": {"300 K": [null, null, null, -102], "600 K": [-752, -553, -353, -142], "900 K": [-768, -570, -370, -164]}, "b": {"300 K": [-575, -378, -192, -50], "600 K": [-667, -469, -274, -95], "900 K": [-715, -517, -320, -133]}, "c": {"300 K": [-578, -381, -197, -79], "600 K": [-689, -491, -297, -126], "900 K": [-737, -538, -341, -151]}}, "conductivity_over_relaxation_time_1e18_per_ohm_m_s": {"300 K": [0.025, 0.25, 2.3, 18], "600 K": [0.019, 0.19, 1.8, 15], "900 K": [0.016, 0.16, 1.5, 13]}, "conductivity_over_relaxation_time_by_axis_1e18_per_ohm_m_s": {"a": {"300 K": [null, null, null, 18], "600 K": [0.014, 0.14, 1.4, 16], "900 K": [0.014, 0.14, 1.4, 14]}, "b": {"300 K": [0.028, 0.28, 2.6, 14], "600 K": [0.018, 0.18, 1.7, 11], "900 K": [0.013, 0.13, 1.2, 9.4]}, "c": {"300 K": [0.037, 0.36, 3.3, 21], "600 K": [0.025, 0.25, 2.4, 19], "900 K": [0.02, 0.2, 2.0, 17]}}, "fermi_level_above_the_conduction_band_bottom_eV": {"300 K": [-0.11, -0.05, 0.01, 0.12], "600 K": [-0.3, -0.18, -0.05, 0.1], "900 K": [-0.5, -0.32, -0.14, 0.07]}, "conductivity_mass_in_electron_masses": {"300 K": [1.1, 1.1, 1.2, 1.6], "600 K": [1.5, 1.5, 1.5, 1.8], "900 K": [1.8, 1.8, 1.8, 2.1]}, "seebeck_mass_in_electron_masses": {"300 K": [2.2, 2.2, 2.3, 2.7], "600 K": [2.4, 2.4, 2.5, 2.3], "900 K": [2.3, 2.3, 2.2, 2.1]}, "highest_power_factor_over_relaxation_time_1e10_W_per_m_K2_s": {"300 K": 14, "600 K": 26, "900 K": 32}, "doping_at_that_power_factor_per_cm3": {"300 K": 4e+20, "600 K": 5e+20, "900 K": 7e+20}, "seebeck_coefficient_at_that_power_factor_microvolt_per_K": {"300 K": -124, "600 K": -170, "900 K": -183}, "gap_of_these_bands_eV": 3.56}, "ground_state": {"method": "r²SCAN", "program": "dft", "energy_above_hull_meV_per_atom": 0, "magnetic_order": "none"}, "notes_on_the_results": {"notes": ["The bands have a gap of 3.56 eV, against a gap of 3.88 eV without spin–orbit coupling.", "Within 0.3 eV of their bottom, the conduction bands have minima at a point near k = (0.12, 0.4, 0) (2 valleys, in one spin–orbit branch), at a point near k = (0.39, 0.29, 0.4) (4 valleys, in one spin–orbit branch, 0.07 eV higher), at a point near k = (0.4, 0.31, 0.5) (4 valleys, in one spin–orbit branch, 0.08 eV higher), at a point near k = (0.4, 0.5, 0.5) (2 valleys, in one spin–orbit branch, 0.12 eV higher) and further off at other points. Here k is in the reciprocal axes of the conventional cell. Valleys with a barrier of under 15 meV between them count as one. Where the coupling parts the spins, a valley that is named for a point may lie beside it. Where two bands cross, the interpolation can make the crossing look like a valley.", "The sums count the calculated bands' states within 1.2 eV of the band edges, with BoltzTraP2's limit on the Fermi function's argument (fd._FD_XMAX) set to 60. For the second set, our script finds the mean squared velocity at each energy in bins of 0.005 meV, on up to eight randomly shifted k-meshes.", "BoltzTraP2 interpolated the bands from 505 k-points that symmetry leaves distinct, and misses further points near the edges by about 1 meV. The crystal's lattice planes lie up to 9.4 Å apart, so each k-point near a band edge was put on a line of 12 across the zone, at right angles to those planes. As a check, the sums were repeated with lines of half as many, and with a Fourier series that is smoother from one line to the next, each time with other random shifts. That changes the given tables of Seebeck coefficients and conductivities by 4% or less, with a coefficient's size taken as at least 86 μV/K and at most 500. Any that it changes by over 5%, or doesn't give, is null, as is an axis's coefficient wherever its conductivity is. So is any mass or power factor that rests on one, or itself changes by over 10%, or whose best doping isn't settled."]}, "run_times": {"this_property": ["r²SCAN+SOC single point with band energies, 4 runs (28 atoms, 24 k-points): from 49 s (bands at 4 k-points) to 2.0 min (bands at 137 k-points) on 16 vCPUs, summing to 5.2 min.", "r²SCAN+SOC single point with band energies, 2 runs (28 atoms, 24 k-points): 4.2 min (bands at 153 k-points) and 7.0 min (bands at 152 k-points) on 16 vCPUs (Intel Xeon).", "BoltzTraP2, band interpolation and Boltzmann transport, 3 runs (28 atoms, 48 bands): from 57 s to 65 s (both of those: 505 irreducible k-points) on 4 vCPUs (AMD EPYC), summing to 3.0 min.", "BoltzTraP2, band interpolation and search for valleys (28 atoms, 48 bands, 206 irreducible k-points): 11 s on 4 vCPUs (AMD EPYC).", "Together these used 4.6 vCPU-hours."]}}